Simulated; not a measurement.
{"formula": "Sr2(AsO4)Br", "space_group": "Pbcm", "property": "spin–orbit splittings at the band edges", "method": {"name": "r²SCAN with spin–orbit coupling", "program": "dft", "known_error": "In our tests on 11 semiconductors with no atom heavier than tellurium, r²SCAN's split-off energies were typically 5% under the measured ones (in Carrier and Wei, arXiv:cond-mat/0403409), while its gaps are usually too narrow, and its spin splittings have had only one test against measurement (Sakano et al., arXiv:1205.3005)."}, "notes": ["The bands, and so the gap, were made self-consistent with spin–orbit coupling, with no atom moved.", "The crystal has an inversion, which with time reversal keeps every level twofold, so no band's spins are split.", "The remaining notes are on the crystal's structure and ground state.", "The gap in r²SCAN is typically 20 to 30% too narrow, by our tests."], "structure": {"cell": {"a": 6.531, "b": 7.513, "c": 11.588}, "sites": [["Sr", "4c", 0.12, 0.25, 0], ["Sr", "4d", 0.3829, 0.53, 0.25], ["As", "4c", 0.6211, 0.25, 0], ["O", "8e", 0.2245, 0.5756, 0.0298], ["O", "8e", 0.4641, 0.2313, 0.6167], ["Br", "4d", 0.0598, 0.8726, 0.25]], "relaxed_in": "r²SCAN", "starting_structure": "a guess, made by putting other elements into another crystal's structure, and relaxing or resizing it with learned potentials"}, "values": {"r²SCAN_gap_without_the_coupling_eV": 4.46, "r²SCAN_gap_with_the_coupling_eV": 4.43, "valence_top_at": "Γ", "conduction_bottom_at": "Γ", "valence_spin_splitting_meV": 0, "valence_spin_splitting_coefficient_α_eV_Å": 0, "conduction_spin_splitting_meV": 0, "conduction_spin_splitting_coefficient_α_eV_Å": 0}, "ground_state": {"method": "r²SCAN", "program": "dft", "energy_above_hull_meV_per_atom": 0, "magnetic_order": "none"}, "notes_on_the_results": {"notes": ["Without the coupling, neither edge is a threefold level that lies clear of the other bands, so no split-off energy is given."]}, "run_times": {"this_property": ["r²SCAN+SOC single point with band energies (32 atoms, 18 k-points, with a search for the band edges over many further k-points): 36 s on 16 vCPUs (Intel Xeon)."]}}